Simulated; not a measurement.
{"formula": "CsRbLiI3", "space_group": "Cmcm", "property": "spin–orbit splittings at the band edges", "method": {"name": "r²SCAN with spin–orbit coupling", "program": "dft", "known_error": "In our tests on 11 semiconductors with no atom heavier than tellurium, r²SCAN's split-off energies were typically 5% under the measured ones (in Carrier and Wei, arXiv:cond-mat/0403409), while its gaps are usually too narrow, and its spin splittings have had only one test against measurement (Sakano et al., arXiv:1205.3005)."}, "notes": ["The bands, and so the gap, were made self-consistent with spin–orbit coupling, with no atom moved.", "The crystal has an inversion, which with time reversal keeps every level twofold, so no band's spins are split.", "The remaining notes are on the crystal's structure and ground state.", "The gap of a halide in r²SCAN+rVV10 is typically 25 to 35% too narrow, by our tests.", "With spin–orbit coupling a gap in r²SCAN+rVV10 is usually too narrow, so it needn't be nearer the real one than the gap without."], "structure": {"cell": {"a": 4.593, "b": 25.768, "c": 8.443}, "sites": [["Cs", "4c", 0, 0.1739, 0.25], ["Rb", "4c", 0, 0.9951, 0.25], ["Li", "4c", 0, 0.3522, 0.25], ["I", "4c", 0, 0.7921, 0.25], ["I", "8f", 0, 0.4176, 0.5056]], "relaxed_in": "r²SCAN+rVV10", "starting_structure": "a calculated one, made by putting other elements into a structure from the Materials Project or the Crystallography Open Database and relaxing it with the learned potential PET-OMat"}, "values": {"r²SCAN_gap_without_the_coupling_eV": 4.44, "r²SCAN_gap_with_the_coupling_eV": 4.27, "valence_top_at": "Γ", "conduction_bottom_at": "Γ", "valence_spin_splitting_meV": 0, "valence_spin_splitting_coefficient_α_eV_Å": 0, "conduction_spin_splitting_meV": 0, "conduction_spin_splitting_coefficient_α_eV_Å": 0}, "ground_state": {"method": "r²SCAN+rVV10", "program": "dft", "energy_above_hull_meV_per_atom": 6, "magnetic_order": "none"}, "notes_on_the_results": {"notes": ["Without the coupling, neither edge is a threefold level that lies clear of the other bands, so no split-off energy is given."]}, "run_times": {"this_property": ["r²SCAN single point, 2 runs (12 atoms): 6 s (20 k-points) and 17 s (135 k-points) on 4 vCPUs (AMD EPYC).", "r²SCAN single point with band energies (12 atoms, 20 k-points, bands at 65 k-points): 22 s on 16 vCPUs (Intel Xeon).", "r²SCAN single point with band energies (12 atoms, 20 k-points, bands at 27 k-points): 29 s on 4 vCPUs (AMD EPYC).", "r²SCAN+SOC single point with band energies (12 atoms, 20 k-points, with a search for the band edges over many further k-points): 29 s on 16 vCPUs (Intel Xeon).", "Together these used 17 vCPU-minutes."]}}